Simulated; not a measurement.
{"formula": "Li8HfO6", "space_group": "R-3", "property": "refractive index and optical absorption", "method": {"name": "r²SCAN by independent particles, moved to HSE06's gap, without excitons, local fields, phonons or spin–orbit coupling", "program": "dft", "known_error": "In our tests on 54 crystals with direct gaps over 1.2 eV, it missed the refractive index measured below the gap by 3% on average, while Abbe numbers were about a quarter too high, and absorption near the edge was often only half the measured."}, "notes": ["The onsets share the error of HSE06's gap. In our tests on 19 crystals other than halides to which it gave over 6 eV, HSE06 missed the measured gap, mostly an edge of absorption, by 0.65 eV on average, and was usually too narrow.", "Coordinates of k are in the reciprocal axes of the conventional cell.", "The remaining notes are on the crystal's structure and ground state.", "The gap in r²SCAN is typically 20 to 30% too narrow, by our tests."], "values": {"refractive_index_at_long_wavelengths": 1.74, "electronic_permittivity": 3.03, "refractive_index_at_589_nm": 1.76, "refractive_index_at_589_nm_by_polarisation": {"across c": 1.75, "along c": 1.78}, "birefringence_at_long_wavelengths": 0.026, "birefringence_at_589_nm": 0.028, "abbe_number": 52, "onset_of_direct_absorption_at_1_per_μm_eV": 7.45, "onset_above_band_gap_eV": 0.31, "onset_of_direct_absorption_at_10_per_μm_eV": 7.54, "direct_absorption_at_589_nm_per_μm": 0, "efficiency_of_an_ideal_solar_cell_0.5_μm_thick_by_direct_absorption_percent": 0.0}, "structure": {"cell": {"a": 5.443, "c": 15.354}, "sites": [["Li", "6c", 0, 0, 0.3445], ["Li", "18f", 0.0183, 0.3744, 0.8783], ["Hf", "3a", 0, 0, 0], ["O", "18f", 0.011, 0.3163, 0.0813]], "relaxed_in": "r²SCAN", "starting_structure": "a calculated one from the Materials Project"}, "ground_state": {"method": "r²SCAN", "program": "dft", "energy_above_hull_meV_per_atom": 0, "magnetic_order": "none"}, "notes_on_the_results": {"notes": ["Every transition is moved up by 1.09 eV, which makes the least direct gap 7.42 eV, as in HSE06. The band gap in HSE06 is 7.14 eV, and without phonons nothing is absorbed between the two.", "The transition across r²SCAN's least direct gap, at a point near k = (0.59, −0.39, 0.34), is weak: its Kane energy 2|p|²/m is 0.07 eV, as a mean over polarisations (0.04 across c and 0.13 along c). The first transition at that point whose mean Kane energy is 1 eV or more lies 0.79 eV higher.", "The polarisations' onsets lie close together: their spread, from where one reaches 1 per μm to where all do, is 0.07 eV.", "Up to 14 eV, the mean ε₂, smoothed by 0.1 eV, has peaks of 5.5 at 8.3 eV, 3.5 at 11.9 eV and 3.8 at 13.0 eV."]}, "run_times": {"this_property": ["HSE06 single point with band energies (15 atoms, 50 k-points, bands at 4 k-points): 25 s on 16 vCPUs (Intel Xeon).", "r²SCAN single point with independent-particle optics (15 atoms, 5×5×5 k-mesh, 85 bands, k·p interpolation between the k-points): 25 s on 4 vCPUs (AMD EPYC).", "r²SCAN single point with independent-particle optics (15 atoms, 5×5×5 k-mesh, 1 k-point for the optics, 31 empty bands): 7 s on 4 vCPUs (AMD EPYC).", "Together these used 8.8 vCPU-minutes."]}}